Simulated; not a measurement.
{"formula": "Ga2AlSb3", "space_group": "I-4m2", "property": "surface energy and band edges", "of": {"face": "(0 0 1)", "terminations": ["half a plane of Ga, with Sb at 1.52 Å and Ga at 3.04 Å beneath it as cut", "half a plane of Ga, with Sb at 1.53 Å and Al at 3.07 Å beneath it as cut"]}, "method": {"name": "r²SCAN+rVV10 on a slab, with HSE06 for the band edges that are marked so", "program": "dft", "known_error": "In our tests on ten faces, ionisation energies were on average 0.4 eV off in HSE06 and 0.8 in r²SCAN, and up to 1.1 and 1.7 too low (MgO), and seven faces' affinities 0.3 and 0.4 eV off on average, and up to 0.9 and 1.2; the surface energy is untested."}, "notes": ["The band edges are the crystal's own, and leave out the face's states in the gap, which either side may hold.", "The cut leaves half of one plane on each side, and a face that ends in a whole plane can have very different values.", "The cut breaks 10.7 Ga–Sb (2.65 Å) bonds per nm², for the two new faces together.", "The slab's two sides differ, so its energy and stress are their means, and any pair of numbers is in the order of the terminations.", "The slab is bare and stoichiometric. A learned potential (PET-OMat) chose its cut and starting positions, from which r²SCAN+rVV10 relaxed it, with its middle held. A reconstruction may have been missed.", "The remaining notes are on the crystal's structure and ground state.", "Without spin–orbit coupling, a narrow gap in r²SCAN+rVV10 of a compound of Sb, Te, Hg or Tl can be too wide as well as too narrow.", "With spin–orbit coupling a gap in r²SCAN+rVV10 is usually too narrow, so it needn't be nearer the real one than the gap without."], "caution": "Some of these results are doubtful; see the notes after them.", "values": {"mean_surface_energy_J_per_m2": 0.86, "ionisation_energy_eV": [4.57, 4.6], "electron_affinity_eV": [3.73, 3.76], "ionisation_energy_hse06_eV": [4.68, 4.72], "electron_affinity_hse06_eV": [3.5, 3.54], "empty_surface_states_below_conduction_bottom_eV": 0.42, "mean_tensile_surface_stress_averaged_over_directions_N_per_m": 0.3, "outer_atoms_move_out_from_slab_middle_A": [{"Ga": -1.28}, {"Ga": -1.36}]}, "structure": {"cell": {"a": 4.329, "c": 18.37}, "sites": [["Ga", "4e", 0, 0, 0.3328], ["Al", "2a", 0, 0, 0], ["Sb", "2c", 0, 0.5, 0.25], ["Sb", "4f", 0, 0.5, 0.584]], "relaxed_in": "r²SCAN+rVV10", "starting_structure": "a guess, made by putting other elements into another crystal's structure, and relaxing or resizing it with learned potentials", "slab": {"atoms": 36, "thickness_A": 27.6, "surface_cell": {"a": 6.12, "b": 6.12, "gamma": 90.0}}}, "ground_state": {"method": "r²SCAN+rVV10", "program": "dft", "energy_above_hull_meV_per_atom": 3, "magnetic_order": "none"}, "notes_on_the_results": {"notes": ["Relaxing moves Ga atoms by up to 1.4 Å, so the values are of a face that has rearranged, and may no longer end as it was cut.", "The values leave out spin–orbit coupling, which takes the crystal's gap from 0.84 to 0.63 eV, and can move both band edges."]}, "run_times": {"this_property": ["The learned potential PET-OMat, first guess at the structure, which DFT may not use (6 atoms): 15 s on 4 vCPUs (Intel Xeon).", "The learned potential PET-OMat, screening and relaxations of candidate slabs, 4 runs (at most 128 atoms): from 28 s (1 face) to 2.9 min (13 faces) on 16 vCPUs, summing to 5.0 min.", "r²SCAN+rVV10 relaxation in a fixed cell, 6 runs (cell with vacuum): from 20 s (24 atoms, 16 k-points, 4 steps) to 2.1 min (48 atoms, 12 k-points, 5 steps) on 16 vCPUs (AMD EPYC), summing to 5.2 min.", "r²SCAN+rVV10 single point, 16 runs: from 10 s (6 atoms, 224 k-points) to 3.4 min (36 atoms, 78 k-points, cell with vacuum) on 16 vCPUs (AMD EPYC), summing to 14 min.", "r²SCAN+rVV10 single point, 5 runs: from 19 s (6 atoms, 168 k-points) to 1.9 min (6 atoms, 1,248 k-points) on 4 vCPUs (AMD EPYC), summing to 3.7 min.", "r²SCAN+rVV10 single point with band energies, 3 runs (cell with vacuum): from 50 s (36 atoms, 25 k-points, bands at 20 k-points) to 1.9 min (48 atoms, 15 k-points, bands at 14 k-points) on 16 vCPUs (AMD EPYC), summing to 4.3 min.", "r²SCAN+rVV10 single point with band energies (6 atoms, 147 k-points, bands at 1 k-point): 8 s on 4 vCPUs (AMD EPYC).", "HSE06 single point with band energies (6 atoms, 147 k-points, bands at 3 k-points): 38 s on 16 vCPUs (AMD EPYC).", "HSE06 single point, 3 runs (cell with vacuum): from 6.7 min (24 atoms, 9 k-points) to 26 min (30 atoms, 6 k-points) on 16 vCPUs (AMD EPYC), summing to 42 min.", "Together these used 19 vCPU-hours.", "These runs were for 5 cuts of its faces together."]}}